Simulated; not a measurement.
{"formula": "NaLiPaSe3", "space_group": "P2_1/m", "property": "magnetic ordering temperature, exchange couplings and magnons", "method": {"name": "r²SCAN linear response, with a classical Monte Carlo", "program": "The DFT code and UppASD 6.0.2", "known_error": "Our tests had too few crystals with such spins to give its error."}, "notes": ["These values belong to the calculated collinear order, which may well not be the real one, and another order would have others.", "The spins are turned slightly, with all the electrons free to relax, and the energy is mapped on E = −Σ J e·e over pairs of unit vectors, so a positive J favours parallel spins.", "The response is on a k-mesh of 48 points, with 252 empty bands and a smearing of 0.05 eV.", "The Curie–Weiss temperature is much rougher than an ordering temperature, and can have the wrong sign where couplings compete.", "With the same couplings, quantum spins S would have mean-field and Curie–Weiss temperatures (S + 1)/S times as large as these classical ones.", "The remaining notes are on the crystal's structure and ground state.", "Few compounds of Pa have been made, so a missing competing phase is likelier than usual.", "A partly filled 5f shell has several states in r²SCAN, and a calculation can end in one that is up to 0.1 eV per atom above the lowest, with another gap and another ranking of the magnetic orders.", "r²SCAN puts the filled 5f levels of protactinium too high and the empty ones too low, so the real gap may be much wider than r²SCAN's.", "With spin–orbit coupling a gap in r²SCAN+rVV10 is usually too narrow, so it needn't be nearer the real one than the gap without.", "r²SCAN+rVV10 can choose the wrong magnetic order, or give one to a crystal that really has none."], "caution": "Some of these results are doubtful; see the notes after them.", "values": {"neel_temperature_K": null}, "structure": {"cell": {"a": 7.171, "b": 4.202, "c": 9.856, "beta": 91.41}, "sites": [["Na", "2e", 0.0853, 0.25, 0.179], ["Li", "2e", 0.7895, 0.25, 0.4811], ["Pa", "2e", 0.4061, 0.25, 0.8117], ["Se", "2e", 0.0822, 0.25, 0.6593], ["Se", "2e", 0.4352, 0.25, 0.3383], ["Se", "2e", 0.7303, 0.25, 0.0059]], "relaxed_in": "r²SCAN+rVV10", "starting_structure": "a calculated one from the Alexandria database"}, "ground_state": {"method": "r²SCAN+rVV10", "program": "dft", "energy_above_hull_meV_per_atom": 33, "magnetic_order": "antiferromagnetic"}, "notes_on_the_results": {"notes": ["Because of the f moments of Pa, none of the figures below is given as a value.", "In this calculation it is an insulator. Its spins are Pa 1.01 μB, with what they induce around them. Spin–orbit coupling is left out, and the functional describes the f moments of Pa badly, so what follows may be far from the truth.", "The chief couplings in meV, each with the first atom's number of such neighbours and how their spins lie: Pa–Pa −0.16 (2 at 4.20 Å, opposed), +0.13 (1 at 4.45 Å, parallel), +0.07 (1 at 4.45 Å, opposed), +0.07 (2 at 6.66 Å, half opposed), +0.11 (2 at 7.17 Å, parallel), +0.08 (2 at 7.42 Å, half opposed), −0.04 (4 at 8.31 Å, opposed).", "All of one atom's couplings add up to: Pa +0.59 meV. In such a sum each counts as positive where it favours this order. The model fades them out between 7 and 14 Å, and each sum is of the faded ones, though the chief couplings are given whole. Couplings that aren't listed change these sums markedly. Pairs that the crystal's symmetry relates have different couplings in this order, which no Heisenberg model on a rigid lattice would give. The couplings are therefore averaged, and then add up to: Pa +0.50 meV. In the model, parallel spins lie 0.21 meV per spin above this order, with the structure held.", "Cooled in UppASD, the model ends in a spiral or canted state, 0.09 meV per spin below this order. That gain is 25.3% of the cooled state's energy. In that state the Pa–Pa pairs at 4.45 Å that are parallel in this order have a mean cosine of −0.34, and the Pa–Pa pairs at 7.42 Å that are opposed in this order have a mean cosine of +0.87. That is for the averaged couplings. With those that were calculated, a small turn lowers this order's energy markedly, so a canted state or another order may lie lower.", "In a classical Monte Carlo (UppASD) the cooled state orders at 1.7 K, against 2.6 K in mean field. That state isn't the collinear order that was calculated. Couplings from small turns may not hold so far from the calculated order, so they suggest only that turning some spins would lower it. The Curie–Weiss temperature is +0.29 K for these classical spins.", "In our tests this response put near neighbours' couplings up to about 4 meV too far in favour of the order that it started from. With couplings as weak as these, that can decide whether the order is stable, and raise its temperature and its magnons' energies and speeds.", "The remaining notes are on the crystal's structure and ground state.", "The crystal's relaxation moved far from the starting structure.", "The ground state's moments on protactinium are the spins alone, without the orbital moments that spin–orbit coupling brings. The real moments on protactinium, and their order, may be quite different, or they may vanish.", "The ground state's band edges weren't searched for again with spin–orbit coupling, so its gap with that may be too wide."]}, "run_times": {"this_property": ["r²SCAN single point (24 atoms, 36 k-points, spin-polarised, light settings): 17 s on 16 vCPUs (AMD EPYC).", "r²SCAN single point with exchange couplings (24 atoms, 48 k-points, spin-polarised): 17 min on 32 vCPUs (Intel Xeon).", "UppASD, classical Heisenberg Monte Carlo temperature scan with the model's ground state (4 spins and 152 couplings per cell, supercells of some thousands of spins): 24 s on 16 vCPUs (Intel Xeon).", "Together these used 9.1 vCPU-hours."]}}